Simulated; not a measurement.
{"material": "amorphous Mo₄₆B₃₄Al₂₀", "nominal_atomic_percent": {"Al": 20.0, "B": 34.0, "Mo": 46.0}, "how_its_cells_were_made": "The learned potential PET-MAD-S 1.6 cooled 6 melts of about 100 atoms (starting temperature 3500 to 3800 K) at 96 to 100 K/ps, with its pressure corrected to DFT's, to 45% of their starting temperature, and then to 300 K in a few ps. VASP, in r²SCAN at one k-point, without spin, then relaxed each glass's atoms and volume at 0 K. So fast a quench leaves more disorder than a real glass has, and the composition may really crystallise or unmix.", "cell": "Number 3 of 5. One cell's values scatter about the glass's.", "atoms_in_the_cell": {"Al": 20, "B": 34, "Mo": 46}, "structure": {"method": "A learned potential's quench, relaxed in r²SCAN by VASP.", "cubic_cell_side_angstrom": 10.743, "positions_angstrom": {"Al": [[10.02, 0.57, 5.91], [10.48, 10.32, 9.96], [6.0, 3.01, 3.76], [10.74, 3.06, 1.3], [7.52, 6.51, 7.65], [8.47, 2.04, 10.66], [8.6, 3.23, 3.0], [5.17, 0.1, 3.62], [3.96, 1.78, 5.4], [6.6, 3.49, 1.07], [2.27, 3.87, 2.11], [4.99, 3.73, 9.57], [7.06, 5.82, 2.83], [2.86, 8.4, 6.25], [3.36, 6.09, 5.23], [10.03, 7.19, 6.82], [7.47, 3.83, 6.79], [10.0, 0.5, 1.66], [8.26, 0.21, 4.06], [10.64, 4.91, 3.33]], "B": [[9.4, 10.4, 7.89], [10.71, 0.91, 8.07], [9.55, 8.76, 8.26], [9.33, 7.79, 4.72], [6.85, 10.18, 0.54], [10.31, 2.48, 7.38], [2.57, 7.92, 8.3], [6.39, 8.65, 7.46], [4.31, 4.03, 4.97], [3.89, 0.08, 0.1], [9.72, 7.16, 0.35], [3.78, 1.75, 10.15], [5.47, 3.22, 5.99], [5.72, 4.99, 7.78], [3.06, 5.49, 0.93], [1.25, 10.42, 2.66], [5.35, 10.66, 1.28], [6.35, 7.85, 5.89], [0.82, 3.93, 6.6], [9.08, 6.22, 9.63], [8.23, 8.74, 3.76], [1.65, 8.8, 3.31], [5.74, 6.13, 9.18], [9.08, 8.12, 9.78], [6.67, 8.94, 4.56], [4.43, 7.5, 2.07], [1.13, 5.17, 9.27], [6.29, 0.5, 7.9], [6.08, 7.88, 8.96], [0.05, 5.22, 5.72], [3.8, 3.21, 3.55], [3.04, 0.06, 6.95], [1.56, 3.94, 8.15], [3.23, 7.36, 0.76]], "Mo": [[8.34, 1.58, 8.0], [2.31, 9.07, 10.17], [7.14, 1.11, 2.07], [4.44, 9.65, 8.53], [9.87, 4.74, 8.03], [3.3, 6.2, 9.57], [0.67, 8.62, 1.3], [6.0, 1.08, 10.05], [8.25, 9.14, 6.2], [7.53, 9.64, 9.15], [10.36, 9.52, 3.87], [5.14, 10.03, 6.14], [7.49, 4.4, 9.41], [0.79, 5.74, 0.67], [2.52, 1.5, 3.34], [3.64, 4.18, 7.17], [4.42, 1.69, 7.9], [8.71, 9.21, 1.12], [1.82, 1.04, 0.86], [0.75, 7.19, 4.72], [0.39, 7.35, 9.23], [2.15, 0.68, 8.99], [0.07, 1.75, 3.69], [0.82, 9.56, 7.39], [0.1, 2.67, 9.5], [2.49, 3.57, 10.21], [5.29, 5.81, 0.66], [5.96, 5.5, 5.47], [1.56, 1.85, 6.6], [6.72, 1.39, 5.86], [8.56, 5.76, 5.2], [9.3, 7.08, 2.59], [4.39, 1.98, 1.55], [3.34, 9.57, 2.05], [4.74, 7.08, 7.31], [4.44, 5.23, 3.03], [5.04, 8.7, 0.08], [7.34, 7.1, 10.68], [9.73, 3.24, 5.5], [2.42, 10.28, 4.77], [1.96, 4.05, 4.72], [8.96, 4.95, 0.84], [4.69, 8.05, 4.25], [6.42, 8.73, 2.35], [1.68, 6.07, 7.18], [2.24, 6.71, 2.74]]}}, "density": {"method": "The volume that VASP's r²SCAN gave after the learned potential's quench.", "known_error": "Against 31 measured amorphous metals it was 3% high on average, and its root-mean-square error in a change was 9%.", "g_per_cm3": 7.13}, "resistivity": {"method": "Calculated by the Kubo–Greenwood formula, in r²SCAN without spin, by our plane-wave PAW DFT code, at 500 eV on a shifted 3×3×3 mesh. The formula's delta function is broadened to a half-width of 0.1 eV at 1/e of its height. The conductivity is averaged over the axes. The structure is VASP's relaxed one, with no thermal motion, so the temperature enters only by the Fermi function. Spin–orbit coupling, localisation beyond the cell, and a real sample's impurities, voids and surfaces are left out.", "known_error": "It narrowly missed our bar on 93 measured amorphous metals with under 40% of Mn, Fe and Co. It was about 10% low on average, and the root-mean-square error of the logarithm was 26% (32% among films), against 53% for one constant. By a split made afterwards, the 71 that are based on transition metals give 21% against 28%, with 83% of clearly different pairs in the right order, where our bar is 85%. All ten that measure over 300 µΩ cm came out at 0.4 to 0.7 of that. Only one of the 93 held nitrogen, and none was a boride or phosphide of an early transition metal.", "cautions": ["Some of these results are doubtful; see the notes after them."], "at_300_k_microohm_cm": 204.0, "at_other_broadenings_microohm_cm": {"0.05 eV": 221.0, "0.2 eV": 195.0, "0.4 eV": 184.0}, "notes_on_the_results": {"cautions": ["In this cell, the program found no broadening at which the conductivity is level at 300 K.", "The ten checked alloys that were calculated at over 200 µΩ cm came out at 0.5 to 1.4 of their measured values, and mostly too low."]}}, "density_of_states": {"method": "Our sums over the same levels, in r²SCAN without spin, by our plane-wave PAW DFT code, each broadened by exp(−x²/s²) with s = 0.15 eV, and counting both spins.", "known_error": "It wasn't checked against measurements. A measured Sommerfeld coefficient is larger than the bare one, by the electrons' coupling to vibrations and spins.", "at_the_fermi_level_per_ev_and_atom": 0.41}, "run_times": ["r²SCAN ground state and Kubo–Greenwood sums in our DFT code (100 atoms): 101 s on 16 vCPUs (AMD EPYC)."]}